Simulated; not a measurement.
{"formula": "NaCo2F5", "space_group": "Cmcm", "property": "refractive index and optical absorption", "method": {"name": "r²SCAN+U by independent particles, moved to HSE06's gap, without excitons, local fields, phonons or spin–orbit coupling", "program": "dft", "known_error": "We have no test on magnets, and in our tests on 54 other crystals with direct gaps over 1.2 eV, it missed the refractive index measured below the gap by 3% on average."}, "notes": ["In a magnet one shift for all transitions is crude, and those within an ion's own shell, which colour many such crystals, are missing. Its magnetic order, with its orbitals, has less symmetry than the given structure, and so adds to any difference between polarisations. Domains, or warmth, would average that part out.", "The onsets share the error of HSE06's gap. In our tests on 44 magnetic insulators of 3d metals, HSE06 missed the measured gap, mostly an edge of absorption, by 0.7 eV on average, and was usually too wide.", "The remaining notes are on the crystal's structure and ground state.", "In our tests on five chlorides and bromides, the gap in r²SCAN with a U was up to 1.5 eV too narrow. We have tested no fluoride, whose gap may be several eV too narrow.", "r²SCAN+U can choose the wrong magnetic order, or give one to a crystal that really has none."], "caution": "Some of these results are doubtful; see the notes after them.", "values": {"refractive_index_at_long_wavelengths": 1.47, "electronic_permittivity": 2.17, "refractive_index_at_589_nm": 1.48, "refractive_index_at_589_nm_by_polarisation": {"along a": 1.48, "along b": 1.49, "along c": 1.48}, "birefringence_at_long_wavelengths": 0.01, "birefringence_at_589_nm": 0.01, "abbe_number": 61, "onset_of_direct_absorption_at_1_per_μm_eV": 5.09, "onset_above_band_gap_eV": 0.04, "onset_of_direct_absorption_at_10_per_μm_eV": 7.05, "direct_absorption_at_589_nm_per_μm": 0, "efficiency_of_an_ideal_solar_cell_0.5_μm_thick_by_direct_absorption_percent": 0.0}, "structure": {"cell": {"a": 3.871, "b": 10.695, "c": 9.899}, "sites": [["Na", "4c", 0, 0.0893, 0.25], ["Co", "8f", 0, 0.3622, 0.0589], ["F", "4c", 0, 0.2972, 0.25], ["F", "8f", 0, 0.1701, 0.5086], ["F", "8f", 0, 0.4595, 0.6206]], "relaxed_in": "r²SCAN+U (U = 2.3 eV on Co)", "starting_structure": "a calculated one from the Alexandria database"}, "ground_state": {"method": "r²SCAN+U", "program": "dft", "energy_above_hull_meV_per_atom": 48, "magnetic_order": "antiferromagnetic"}, "notes_on_the_results": {"notes": ["Every transition is moved up by 0.93 eV, which makes the least direct gap 5.05 eV, as in HSE06. That is also its band gap.", "The transition across r²SCAN+U's least direct gap is weak: its Kane energy 2|p|²/m is 0.01 eV, as a mean over polarisations (0.02 along a, 0.01 along b and 0.01 along c). Several states lie at each end, and the Kane energy is summed over those at one end. The first transition at that point whose mean Kane energy is 1 eV or more lies 2.35 eV higher.", "Some polarisation reaches 1 per μm at 5.07 eV, but from 5.28 to 5.73 eV none does, and only at 5.78 eV do they all. By axis, it is first reached at 5.07 eV along a, 5.09 eV along b and 5.73 eV along c. In between, the strongest absorption falls back to 0.11 per μm, at 5.34 eV.", "Up to 12 eV, the mean ε₂, smoothed by 0.1 eV, has 5 peaks, of which the lowest in energy and the most prominent are 0.66 at 7.1 eV, 0.70 at 7.5 eV, 1.4 at 9.6 eV and 1.2 at 11.7 eV.", "A weaker band lies below the main absorption, and the onset at 1 per μm may be either's."]}, "run_times": {"this_property": ["HSE06 single point with band energies (32 atoms, 18 k-points, bands at 9 k-points, spin-polarised): 43 s on 16 vCPUs (AMD EPYC).", "r²SCAN+U single point with independent-particle optics, 2 runs (32 atoms, 96 k-points, spin-polarised): 2.4 min (1 k-point for the optics, 94 empty bands) and 1.8 h (131 empty bands, k·p interpolation between the k-points) on 16 vCPUs (Intel Xeon).", "Together these used 29 vCPU-hours."]}}